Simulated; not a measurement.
{"formula": "W3Mo", "space_group": "P4/mmm", "property": "phonon-limited electrical resistivity", "method": {"name": "Harmonic phonons and their coupling to the electrons by linear response in PBEsol, with spin–orbit coupling, and then the Boltzmann equation, whose result our own script scales to the converged plasma energy", "program": "dft", "known_error": "In our tests on 16 heavy metals it gave 0.6 to 1.3 times the measured resistivities, and typically 0.85 times."}, "notes": ["W and Mo are ordered here on sites with like surroundings, over which a real sample may mix them at random. The resistivity is the ordered model's. Scattering by disorder is left out, and can far outweigh the phonons', so the disordered alloy's may be many times higher.", "The mesh of phonons stands for a supercell 13 Å wide. The electrons' smearing of 0.4 eV, with which the phonons were calculated, can hide a weak charge-density wave. For the sums over the Fermi surface, the phonons and their coupling were interpolated onto a much denser mesh.", "The resistivity that is given without an axis is the inverse of the conductivity's mean over directions, the mean free path is a mean too, and the plasma energy a root mean square.", "In our tests on 19 superconductors, which were without spin–orbit coupling, λ in PBEsol missed the value inferred from experiment by a factor of 1.4 on average.", "It's in PBEsol since the DFT code's linear response in r²SCAN doesn't take spin–orbit coupling."], "caution": "Some of these results are doubtful; see the notes after them.", "structure": {"cell": {"a": 4.475, "c": 3.164}, "sites": [["W", "1a", 0, 0, 0], ["W", "2e", 0, 0.5, 0.5], ["Mo", "1c", 0.5, 0.5, 0]], "relaxed_in": "r²SCAN", "starting_structure": "a calculated one from the Alexandria database"}, "values": {"resistivity_300K_microohm_cm": 6.0, "resistivity_by_axis_300K_microohm_cm": {"a": 6.0, "c": 5.9}, "resistivity_rise_300K_percent_per_K": 0.37, "resistivity_77K_microohm_cm": 0.74, "resistivity_of_8nm_wire_along_best_of_three_axes_300K_microohm_cm": 16, "current_weighted_mean_free_path_300K_nm": 16, "drude_lifetime_300K_fs": 16, "electronic_thermal_conductivity_by_wiedemann_franz_300K_W_per_m_K": 120, "plasma_energy_eV": 7.2, "plasma_energy_by_axis_eV": {"a": 7.2, "c": 7.2}, "root_mean_square_fermi_speed_1e6_m_per_s": 0.83, "states_of_both_spins_at_fermi_level_per_eV_per_atom": 0.44, "electron_phonon_coupling_lambda": 0.3, "transport_electron_phonon_coupling": 0.28, "phonon_energy_below_which_half_of_the_transport_coupling_lies_meV": 21, "phonon_energy_below_which_half_of_the_resistivity_at_77K_lies_meV": 20}, "ground_state": {"method": "r²SCAN", "program": "dft", "energy_above_hull_meV_per_atom": 3, "magnetic_order": "none"}, "notes_on_the_results": {"notes": ["The values aren't for the structure given, but for the one to which it relaxes again in PBEsol without spin–orbit coupling, where its volume is 1.5% smaller.", "The density of states is averaged over much less than 0.1 eV, and a mean over that range differs from it.", "In μΩ cm, the resistivity is 1207 times the transport coupling, λ_tr, over the square of the plasma energy in eV, times 0.94 for how fully 300 K excites the phonons, and times 0.97 for the rest: the current favours the states that scatter least, and the bands change within kT of the Fermi level. The rise with temperature and the value at 77 K are by Ziman's formula, which at 77 K lay 10 to 80% above the full Boltzmann equation in our tests.", "The wire is a square one along a, the best of three directions at right angles, whose walls scatter every electron diffusely. Wires in other directions may differ: in our two tests on cubic metals, they gave up to 7% more in NiAl, and about twice as much in ReO₃.", "The mean free path isn't scaled to the converged plasma energy, and its convergence with the mesh for the Fermi surface wasn't checked. With an eighth of the points on the mesh for the Fermi surface, the resistivity comes out 6% lower, and changes by up to 7% along single directions, and the wire's differs by 3%. That is usually mostly the coarser mesh's own error, and no error bar. The full mesh's density of states is within 3% of the converged one. The phonons' own mesh wasn't refined. At q = (0.5, 0, 0), q = (0.5, 0, 0.5), q = (0.5, 0.5, 0) and q = (0.5, 0.5, 0.5) in the reciprocal axes of the cell that is given, where a distortion would double the primitive cell, the phonons are merely interpolated, so an instability there could be missed."]}, "run_times": {"this_property": ["PBEsol single point (4 atoms, 175 k-points): 4 s on 4 vCPUs (AMD EPYC).", "PBEsol relaxation, 2 runs (4 atoms): 9 s (588 k-points, 6 steps) and 18 s (3,328 k-points, 5 steps) on 4 vCPUs (AMD EPYC).", "PBEsol+SOC DFPT electron–phonon coupling with its ground state, Boltzmann resistivity and Eliashberg equations (4 atoms, 972 k-points, 36-point q-mesh, 18,432-point fine k- and q-mesh): 79 min on 60 vCPUs (Intel Xeon).", "Together these used 79 vCPU-hours."]}}